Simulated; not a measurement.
{"material": "amorphous B₀.₇La₀.₃O₁.₅ on monolayer WSe₂", "family": "amorphous insulators on monolayer channels", "design": {"channel": "WSe2", "host": "B", "guest": "La", "share": 0.3, "nitrogen": 0}, "what": "one periodic stack of amorphous B₀.₇La₀.₃O₁.₅ and monolayer WSe₂, with two interfaces", "formula": "La16W12B38H8O85Se24", "method": "A stack is periodic, with one perfect trigonal prismatic sheet of 12 formula units between the two faces of a film of the insulator. The film was melted and quenched alone by the learned potential PET-MAD, with every mass set to 25 u, and four hydrogens on each face, which extra anions balance (two H₂O in an oxide). Restraints kept it within 21 Å, the anions apart, and each hydrogen on an anion near its face. That potential, with D3's dispersion, laid the sheet on the film and set the stack's height. Then r²SCAN+rVV10 relaxed its atoms for up to about eight steps at Γ, and r²SCAN at one other k-point lined up the sheet and the film's middle by the potentials at their atoms. The insulator's edges are medians over 6 cells of the glass alone, which PET-MAD quenched and r²SCAN relaxed. They are from PBE0 with 1/ε∞ of exact exchange, in one snapshot of PET-MAD's zero-point and 300 K vibrations. The sheet is cut from the 2H crystal, as r²SCAN+rVV10 relaxes that. Its edges are the free sheet's in HSE06, each moved as spin–orbit coupling moves r²SCAN's. The code is our DFT code, but for the crystal, the spin–orbit shifts and the glass's ε∞, which are VASP's.", "check_against_measurements": {"summary": "This method failed its check, against 20 barriers for holes by photoemission on MoS₂ and WS₂ of one or more layers. A change of insulator was 1.31 eV off (root mean square), where 0.5 was allowed and predicting no change gives 1.28. The values were 1.0 eV off, and the worst, one each of TiO₂ and ZnO, 2.5 eV. Three changes of channel on silica were 0.95 eV off, against 0.57. Six conduction edges by internal photoemission were from 0.4 eV too low to 1.4 eV too high. These figures are from before hydrogen was tethered to the anions in the melt. The channel's gap, which the barrier for electrons subtracts, is unchecked, as are the density, the permittivity and the bonds.", "properties": {}}, "caveats": ["The barriers rest on the dipoles of the film's faces, which the potential and the assumed amount of hydrogen set, and the standard errors leave that out. The potential feels no long-range field, and nothing keeps a film unpolarised. So a stack's barriers are for the film's middle, between faces whose own can differ by 2 eV. An insulator that is grown on a sheet may meet it quite differently, and its screening of the sheet's gap isn't included.", "A stack has a gap if r²SCAN gives it over 0.3 eV at its one k-point. The others are averaged in, and the mean is unsound if they are the majority.", "By our own rule, a cell is partly crystallised if its cations' strongest Bragg peak is over half a perfect crystal's. Glassy ones have 0.15 to 0.4 of it, and some lie between.", "The hybrid's gaps of these glasses can miss those of real films by about 2 eV either way. Silica's is 9.9 eV against a measured 8.9 (Afanas'ev and Stesmans, 2000).", "The quick quench leaves defects in some films, such as molecules of water, or silicon with under four anions."], "this_stack": {"electron_barrier_ev": 2.675, "hole_barrier_ev": 3.156, "r2scan_gap_at_one_k_point_ev": 2.284}, "mean_of_all_stacks": {"electron_barrier_ev": 2.69, "hole_barrier_ev": 3.142, "percent_with_a_gap": 100.0}, "partly_crystallised": false, "strongest_bragg_peak_of_the_cations": 0.146, "closest_pair_across_without_hydrogen": {"atoms": "Se–O", "angstrom": 3.03}, "hydrogens_on_no_anion": 0, "oxygens_with_two_or_more_hydrogens": 1, "quench_ps": 15.3, "structure_from_learned_potential": {"lattice_angstrom": [[11.424, 0.0, 0.0], [-5.712, 9.894, 0.0], [0.0, 0.0, 26.669]], "sites_fractional": [["W", 0.1437, 0.6519, 0.0564], ["Se", 0.8107, 0.319, 0.9939], ["Se", 0.8106, 0.3189, 0.1185], ["W", 0.3112, 0.9858, 0.0562], ["Se", 0.9776, 0.652, 0.9939], ["Se", 0.9771, 0.6518, 0.119], ["W", 0.1442, 0.1527, 0.0562], ["Se", 0.8109, 0.8185, 0.9937], ["Se", 0.8103, 0.8187, 0.1187], ["W", 0.3112, 0.4855, 0.0561], ["Se", 0.9773, 0.1519, 0.9939], ["Se", 0.9763, 0.1512, 0.1176], ["W", 0.4771, 0.8185, 0.0563], ["Se", 0.1443, 0.4857, 0.9939], ["Se", 0.1441, 0.4845, 0.1185], ["W", 0.4779, 0.3191, 0.0558], ["Se", 0.1425, 0.9837, 0.9949], ["Se", 0.1441, 0.9862, 0.1186], ["W", 0.6444, 0.652, 0.0561], ["Se", 0.3109, 0.3191, 0.9938], ["Se", 0.3113, 0.3187, 0.1179], ["W", 0.8098, 0.9845, 0.056], ["Se", 0.4777, 0.6524, 0.9938], ["Se", 0.4775, 0.6518, 0.1185], ["W", 0.6435, 0.1525, 0.0563], ["Se", 0.3108, 0.8187, 0.994], ["Se", 0.3106, 0.8192, 0.1184], ["W", 0.8108, 0.486, 0.0563], ["Se", 0.4775, 0.1518, 0.9937], ["Se", 0.4767, 0.1527, 0.1182], ["W", 0.976, 0.8173, 0.0566], ["Se", 0.6449, 0.4858, 0.9935], ["Se", 0.6438, 0.4851, 0.1185], ["W", 0.9772, 0.3189, 0.0561], ["Se", 0.6436, 0.9857, 0.994], ["Se", 0.6433, 0.9856, 0.1188], ["B", 0.614, 0.9938, 0.7838], ["O", 0.0698, 0.4874, 0.6623], ["O", 0.3691, 0.7532, 0.2434], ["O", 0.8491, 0.6355, 0.3852], ["O", 0.6321, 0.0969, 0.4012], ["O", 0.3803, 0.4146, 0.6068], ["La", 0.509, 0.4685, 0.6821], ["O", 0.6797, 0.6341, 0.4688], ["O", 0.0945, 0.0365, 0.3325], ["B", 0.0673, 0.915, 0.3458], ["O", 0.4565, 0.4519, 0.4595], ["O", 0.0458, 0.5276, 0.5496], ["O", 0.6335, 0.2908, 0.78], ["O", 0.9621, 0.7397, 0.7847], ["B", 0.5862, 0.9876, 0.4328], ["O", 0.7414, 0.0191, 0.769], ["O", 0.1022, 0.1109, 0.5187], ["B", 0.3826, 0.8173, 0.3839], ["O", 0.9765, 0.6895, 0.618], ["La", 0.3426, 0.6225, 0.4666], ["B", 0.6617, 0.8846, 0.4957], ["O", 0.6585, 0.5104, 0.6105], ["B", 0.7578, 0.3803, 0.7692], ["B", 0.5344, 0.2258, 0.2664], ["B", 0.3216, 0.3458, 0.455], ["O", 0.1906, 0.3787, 0.287], ["B", 0.8787, 0.9183, 0.6521], ["B", 0.2709, 0.2263, 0.864], ["O", 0.9913, 0.5889, 0.3338], ["O", 0.5045, 0.2416, 0.6452], ["O", 0.4771, 0.5045, 0.3036], ["O", 0.7553, 0.4767, 0.5391], ["B", 0.8602, 0.1223, 0.791], ["La", 0.9138, 0.1532, 0.483], ["O", 0.3423, 0.006, 0.4156], ["B", 0.7121, 0.4425, 0.5884], ["La", 0.2237, 0.6648, 0.6014], ["O", 0.3672, 0.5505, 0.3703], ["La", 0.4703, 0.2143, 0.3822], ["O", 0.3856, 0.2303, 0.7208], ["O", 0.8795, 0.8373, 0.693], ["O", 0.2678, 0.1194, 0.8899], ["O", 0.6398, 0.7049, 0.7111], ["O", 0.1915, 0.2785, 0.8717], ["O", 0.162, 0.8677, 0.4735], ["B", 0.7508, 0.1211, 0.3712], ["O", 0.1492, 0.8161, 0.5602], ["O", 0.736, 0.6359, 0.8166], ["B", 0.9474, 0.4638, 0.3606], ["B", 0.9404, 0.6722, 0.3462], ["O", 0.4146, 0.8523, 0.3357], ["O", 0.4652, 0.1293, 0.3037], ["La", 0.9892, 0.6295, 0.6995], ["O", 0.3648, 0.0272, 0.6909], ["B", 0.0673, 0.8581, 0.8071], ["O", 0.59, 0.1937, 0.229], ["B", 0.7618, 0.7136, 0.7052], ["B", 0.8028, 0.268, 0.6942], ["O", 0.7924, 0.9098, 0.4999], ["B", 0.2667, 0.601, 0.7345], ["B", 0.8416, 0.6246, 0.7985], ["O", 0.9258, 0.7728, 0.543], ["O", 0.8256, 0.4122, 0.3857], ["O", 0.7318, 0.1047, 0.3218], ["La", 0.5736, 0.851, 0.6767], ["O", 0.0026, 0.2959, 0.5527], ["B", 0.3935, 0.5346, 0.5915], ["O", 0.4824, 0.8625, 0.4223], ["O", 0.1329, 0.3168, 0.6739], ["O", 0.0686, 0.8531, 0.8584], ["O", 0.5977, 0.0475, 0.8284], ["O", 0.9025, 0.2535, 0.6745], ["B", 0.5969, 0.5112, 0.4502], ["O", 0.836, 0.3677, 0.7302], ["B", 0.797, 0.5042, 0.4128], ["O", 0.8613, 0.3539, 0.5069], ["O", 0.5071, 0.9309, 0.7535], ["O", 0.8594, 0.2061, 0.8269], ["B", 0.3821, 0.37, 0.7924], ["O", 0.1595, 0.9616, 0.7791], ["B", 0.5979, 0.5646, 0.8187], ["B", 0.2051, 0.8186, 0.5134], ["La", 0.9159, 0.8058, 0.458], ["O", 0.7243, 0.3415, 0.6123], ["O", 0.1286, 0.241, 0.2139], ["La", 0.4251, 0.0943, 0.7779], ["O", 0.4118, 0.8867, 0.6366], ["B", 0.3766, 0.1569, 0.673], ["O", 0.6687, 0.1881, 0.6793], ["O", 0.6451, 0.4414, 0.4212], ["O", 0.3486, 0.332, 0.243], ["O", 0.5154, 0.4747, 0.7826], ["B", 0.0114, 0.7575, 0.5747], ["La", 0.0935, 0.3551, 0.8164], ["O", 0.8651, 0.5414, 0.4619], ["La", 0.5429, 0.9875, 0.2678], ["O", 0.2089, 0.7914, 0.6819], ["B", 0.2228, 0.3217, 0.2489], ["O", 0.2615, 0.7106, 0.3977], ["O", 0.6584, 0.9995, 0.4759], ["O", 0.0318, 0.4156, 0.3579], ["O", 0.9914, 0.0368, 0.645], ["O", 0.4917, 0.6508, 0.6154], ["O", 0.7625, 0.8723, 0.6248], ["B", 0.3997, 0.4649, 0.3475], ["B", 0.6272, 0.2525, 0.6453], ["O", 0.3521, 0.3326, 0.3636], ["O", 0.533, 0.5847, 0.8579], ["O", 0.8146, 0.1471, 0.23], ["O", 0.2179, 0.3706, 0.4512], ["La", 0.1287, 0.1143, 0.7191], ["O", 0.8423, 0.5059, 0.7928], ["O", 0.1706, 0.5652, 0.7657], ["O", 0.275, 0.3646, 0.7704], ["La", 0.6905, 0.6998, 0.5622], ["B", 0.1507, 0.1295, 0.4718], ["B", 0.9764, 0.3967, 0.5403], ["O", 0.9843, 0.7926, 0.3214], ["B", 0.2143, 0.9219, 0.4257], ["O", 0.2868, 0.7682, 0.5106], ["B", 0.0409, 0.3578, 0.6707], ["B", 0.459, 0.3973, 0.2739], ["O", 0.2928, 0.2123, 0.4612], ["O", 0.0563, 0.0778, 0.4344], ["O", 0.983, 0.1475, 0.773], ["O", 0.3713, 0.2717, 0.8266], ["O", 0.5513, 0.3549, 0.2762], ["B", 0.3273, 0.9024, 0.6689], ["O", 0.7663, 0.5972, 0.7084], ["O", 0.3645, 0.6369, 0.7048], ["O", 0.3114, 0.539, 0.5552], ["O", 0.1061, 0.8836, 0.3932], ["La", 0.1004, 0.2358, 0.3618], ["O", 0.8641, 0.1456, 0.3963], ["La", 0.2396, 0.608, 0.3154], ["O", 0.2629, 0.1386, 0.6458], ["O", 0.5544, 0.7715, 0.5106], ["La", 0.1601, 0.2294, 0.5948], ["B", 0.8304, 0.4577, 0.5031], ["H", 0.0398, 0.2291, 0.2199], ["H", 0.3562, 0.7216, 0.2092], ["H", 0.8168, 0.1553, 0.2669], ["H", 0.7833, 0.2077, 0.2187], ["H", 0.5929, 0.6449, 0.8832], ["H", 0.2129, 0.0964, 0.9199], ["H", 0.1406, 0.9375, 0.8716], ["H", 0.6886, 0.1182, 0.8399]]}, "structure_after_r2scan": {"lattice_angstrom": [[11.424, 0.0, 0.0], [-5.712, 9.894, 0.0], [0.0, 0.0, 26.669]], "sites_fractional": [["W", 0.0807, 0.5761, 0.0566], ["Se", 0.7474, 0.2424, 0.9943], ["Se", 0.7483, 0.2432, 0.1192], ["W", 0.248, 0.9097, 0.0567], ["Se", 0.914, 0.5759, 0.994], ["Se", 0.9144, 0.5762, 0.1194], ["W", 0.0807, 0.0761, 0.0571], ["Se", 0.7468, 0.7422, 0.9945], ["Se", 0.7483, 0.7427, 0.1195], ["W", 0.2479, 0.4096, 0.0573], ["Se", 0.9142, 0.0757, 0.9941], ["Se", 0.9145, 0.0759, 0.1197], ["W", 0.4143, 0.7426, 0.0573], ["Se", 0.0814, 0.4091, 0.9941], ["Se", 0.0803, 0.4094, 0.1193], ["W", 0.4147, 0.2422, 0.057], ["Se", 0.0814, 0.91, 0.9942], ["Se", 0.0811, 0.9094, 0.1195], ["W", 0.5807, 0.5752, 0.0573], ["Se", 0.2477, 0.2433, 0.9951], ["Se", 0.2485, 0.2422, 0.1194], ["W", 0.7479, 0.9097, 0.0571], ["Se", 0.4146, 0.5762, 0.9947], ["Se", 0.4142, 0.5756, 0.1202], ["W", 0.5807, 0.0761, 0.0572], ["Se", 0.2484, 0.7427, 0.9943], ["Se", 0.2468, 0.7427, 0.1194], ["W", 0.7477, 0.4096, 0.0569], ["Se", 0.4148, 0.0757, 0.9942], ["Se", 0.4139, 0.0755, 0.1199], ["W", 0.9146, 0.7427, 0.0567], ["Se", 0.5806, 0.4091, 0.9942], ["Se", 0.5809, 0.4084, 0.12], ["W", 0.9143, 0.2421, 0.0567], ["Se", 0.5807, 0.9092, 0.9946], ["Se", 0.5814, 0.91, 0.12], ["B", 0.6413, 0.0398, 0.7813], ["O", 0.0958, 0.4998, 0.6569], ["O", 0.3903, 0.767, 0.2459], ["O", 0.85, 0.6503, 0.386], ["O", 0.6348, 0.1062, 0.4042], ["O", 0.4322, 0.4672, 0.6205], ["La", 0.5574, 0.4784, 0.6933], ["O", 0.6873, 0.6411, 0.4738], ["O", 0.1014, 0.0547, 0.3359], ["B", 0.0698, 0.9313, 0.3483], ["O", 0.4613, 0.4684, 0.4592], ["O", 0.1146, 0.562, 0.526], ["O", 0.6444, 0.3363, 0.7623], ["O", 1.0, 0.758, 0.7826], ["B", 0.5873, 0.9933, 0.4341], ["O", 0.7662, 0.0578, 0.7655], ["O", 0.1208, 0.1337, 0.5216], ["B", 0.38, 0.8283, 0.3853], ["O", 0.0004, 0.6761, 0.6129], ["La", 0.328, 0.6329, 0.4702], ["B", 0.6598, 0.8833, 0.4955], ["O", 0.6953, 0.5349, 0.6158], ["B", 0.7771, 0.4037, 0.76], ["B", 0.5356, 0.2372, 0.2619], ["B", 0.3284, 0.362, 0.4524], ["O", 0.1811, 0.3819, 0.2871], ["B", 0.8965, 0.9515, 0.642], ["B", 0.2921, 0.2506, 0.8629], ["O", 0.9933, 0.6064, 0.334], ["O", 0.526, 0.2584, 0.6478], ["O", 0.4681, 0.5052, 0.2973], ["O", 0.7673, 0.49, 0.5396], ["B", 0.8883, 0.1569, 0.7878], ["La", 0.9173, 0.1547, 0.4911], ["O", 0.3449, 0.0161, 0.4154], ["B", 0.7369, 0.4617, 0.5901], ["La", 0.2496, 0.693, 0.5994], ["O", 0.3694, 0.5614, 0.3654], ["La", 0.4734, 0.2259, 0.3834], ["O", 0.3863, 0.2461, 0.719], ["O", 0.9043, 0.8743, 0.6842], ["O", 0.2853, 0.1378, 0.8861], ["O", 0.6654, 0.7275, 0.7005], ["O", 0.2133, 0.3021, 0.8734], ["O", 0.1684, 0.8801, 0.4746], ["B", 0.7598, 0.1364, 0.3771], ["O", 0.1635, 0.8386, 0.5614], ["O", 0.7815, 0.66, 0.8205], ["B", 0.9499, 0.4806, 0.3602], ["B", 0.9425, 0.6891, 0.3472], ["O", 0.4068, 0.8665, 0.3371], ["O", 0.4803, 0.1564, 0.3045], ["La", 0.0144, 0.6357, 0.6983], ["O", 0.3735, 0.0461, 0.6916], ["B", 0.1042, 0.8764, 0.8052], ["O", 0.5865, 0.1913, 0.2269], ["B", 0.7928, 0.7481, 0.6993], ["B", 0.8236, 0.2764, 0.6891], ["O", 0.7908, 0.9083, 0.5022], ["B", 0.2863, 0.632, 0.7362], ["B", 0.8776, 0.6456, 0.7958], ["O", 0.9316, 0.779, 0.5481], ["O", 0.8267, 0.4268, 0.3847], ["O", 0.7465, 0.118, 0.3274], ["La", 0.5935, 0.8835, 0.6768], ["O", 0.0365, 0.3272, 0.5487], ["B", 0.4132, 0.5661, 0.6004], ["O", 0.483, 0.8698, 0.4222], ["O", 0.1572, 0.33, 0.6731], ["O", 0.1238, 0.8621, 0.8549], ["O", 0.6302, 0.1027, 0.8242], ["O", 0.9266, 0.2663, 0.6705], ["B", 0.6014, 0.5234, 0.4521], ["O", 0.8539, 0.3777, 0.7244], ["B", 0.7993, 0.5179, 0.4128], ["O", 0.889, 0.3834, 0.5089], ["O", 0.5302, 0.9699, 0.7533], ["O", 0.8874, 0.2384, 0.8249], ["B", 0.4161, 0.4204, 0.8], ["O", 0.1807, 0.9886, 0.7777], ["B", 0.6456, 0.5862, 0.8296], ["B", 0.2251, 0.8486, 0.5154], ["La", 0.9206, 0.8111, 0.4618], ["O", 0.7427, 0.3538, 0.6118], ["O", 0.1037, 0.2377, 0.2154], ["La", 0.4376, 0.124, 0.7774], ["O", 0.4291, 0.9139, 0.6363], ["B", 0.3887, 0.1745, 0.6715], ["O", 0.6897, 0.192, 0.6743], ["O", 0.6487, 0.4546, 0.422], ["O", 0.329, 0.3301, 0.2389], ["O", 0.5535, 0.5182, 0.792], ["B", 0.0243, 0.7631, 0.575], ["La", 0.1195, 0.387, 0.8201], ["O", 0.872, 0.5554, 0.4614], ["La", 0.5533, 0.0007, 0.2726], ["O", 0.2237, 0.8114, 0.68], ["B", 0.2044, 0.3202, 0.2479], ["O", 0.2601, 0.7196, 0.3994], ["O", 0.6604, 0.0004, 0.4765], ["O", 0.034, 0.4322, 0.3576], ["O", 0.0106, 0.067, 0.6329], ["O", 0.4916, 0.7003, 0.6132], ["O", 0.7749, 0.9038, 0.6188], ["B", 0.4002, 0.4735, 0.3431], ["B", 0.6454, 0.2623, 0.6441], ["O", 0.3595, 0.3465, 0.3632], ["O", 0.5943, 0.5858, 0.8757], ["O", 0.8217, 0.1652, 0.2342], ["O", 0.2232, 0.385, 0.4487], ["La", 0.1278, 0.1145, 0.7107], ["O", 0.8688, 0.5222, 0.7858], ["O", 0.1793, 0.5876, 0.7625], ["O", 0.3198, 0.4358, 0.7794], ["La", 0.6891, 0.7072, 0.5656], ["B", 0.1591, 0.1459, 0.4734], ["B", 0.0214, 0.4305, 0.5304], ["O", 0.9853, 0.8104, 0.3232], ["B", 0.2171, 0.9336, 0.4265], ["O", 0.3224, 0.8177, 0.5138], ["B", 0.0654, 0.3709, 0.6676], ["B", 0.446, 0.3987, 0.2664], ["O", 0.2994, 0.2282, 0.4594], ["O", 0.0578, 0.0894, 0.4386], ["O", 0.0102, 0.1784, 0.7708], ["O", 0.395, 0.3047, 0.8264], ["O", 0.5425, 0.3627, 0.2621], ["B", 0.3418, 0.9244, 0.6683], ["O", 0.8085, 0.6405, 0.7109], ["O", 0.3898, 0.6811, 0.7095], ["O", 0.3177, 0.5312, 0.5635], ["O", 0.1069, 0.896, 0.3954], ["La", 0.1016, 0.2522, 0.3651], ["O", 0.8714, 0.1664, 0.4048], ["La", 0.2431, 0.6202, 0.3143], ["O", 0.2832, 0.1583, 0.6403], ["O", 0.5515, 0.7679, 0.508], ["La", 0.2095, 0.279, 0.5912], ["B", 0.8436, 0.4751, 0.5031], ["H", 0.0162, 0.2283, 0.2228], ["H", 0.3945, 0.7328, 0.2133], ["H", 0.8255, 0.1745, 0.2711], ["H", 0.7869, 0.2224, 0.2224], ["H", 0.6616, 0.6372, 0.9007], ["H", 0.2301, 0.1194, 0.9158], ["H", 0.1868, 0.9491, 0.8693], ["H", 0.7243, 0.1621, 0.8372]]}, "definitions": "The barrier for holes is the channel's valence edge less the insulator's, and that for electrons is the insulator's conduction edge less the channel's. By our own rule, the glass's valence edge passes over one filled level for every 20 anions, which in oxides usually puts it 0.2 to 0.7 eV under the highest, and with nitrogen can put it further. Its conduction edge passes over up to as many empty levels that are spread over fewer than ten atoms.", "run_times": ["r²SCAN and HSE06 on the channel in our DFT code, 2 runs (3 to 12 atoms): 24 to 45 s each on 16 vCPUs (AMD EPYC, Intel Xeon).", "melt, quench and vibrations of the glass with PET-MAD, 6 runs (115 atoms): 2,564 to 2,788 s each on 4 vCPUs (AMD EPYC).", "r²SCAN relaxation of the glass in our DFT code, 6 runs (115 atoms): 233 to 749 s each on 16 vCPUs (AMD EPYC).", "levels of the glass in our DFT code, once with HSE06 and twice with dielectric-dependent PBE0, 6 runs (115 atoms): 263 to 948 s each on 16 vCPUs (AMD EPYC, Intel Xeon).", "melt and quench of the film with PET-MAD, 16 runs (147 atoms): 2,411 to 3,089 s each on 4 vCPUs (AMD EPYC).", "relaxation of the sheet on the film with PET-MAD and D3, 16 runs (183 atoms): 415 to 739 s each on 4 vCPUs (AMD EPYC).", "r²SCAN+rVV10 relaxation of the stack in our DFT code, 16 runs (183 atoms): 76 to 324 s each on 16 vCPUs (AMD EPYC, Intel Xeon)."]}